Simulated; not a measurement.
{"formula": "GaAl2N3", "space_group": "Cc", "property": "point defect", "of": {"defect": "C on N's site", "site": ["N", "4a", 0.3692, 0.4123, 0.118]}, "method": {"name": "r²SCAN supercell at one k-point, searched from several starting structures in PBEsol, corrected for its size, and set against HSE06's band edges", "program": "VASP 6.6.1, with our DFT code for the band edges and the permittivity, our DFT code for the search for higher spins, and pydefect 0.10.1 for the correction", "known_error": "Twenty-four acceptors' levels were 0.26 eV from measured ones on average, and mostly too deep, and localised holes were up to 0.8 eV too deep; formation energies were 0.5 eV off for Schottky and Frenkel pairs, nearly all in halides, and a like calculation of neutral oxygen vacancies was 0.8 eV off."}, "notes": ["N₂ is taken as no richer than at 1000 K and 1 bar, and all else is at 0 K.", "The remaining notes are on the crystal's structure and ground state.", "The gap in r²SCAN is typically 20 to 30% too narrow, by our tests."], "caution": "Some of these results are doubtful; see the notes after them.", "structure": {"cell": {"a": 5.403, "b": 9.359, "c": 5.404, "beta": 109.48}, "sites": [["Ga", "4a", 0, 0.0844, 0], ["Al", "4a", 0, 0.2512, 0.4998], ["Al", "4a", 0.4993, 0.0831, 0.4998], ["N", "4a", 0.3692, 0.4123, 0.118], ["N", "4a", 0.3716, 0.245, 0.6281], ["N", "4a", 0.3837, 0.083, 0.1286]], "relaxed_in": "r²SCAN", "starting_structure": "a calculated one from the Alexandria database"}, "values": {"host_band_gap_eV": 4.57, "stable_charges": null, "transition_levels": [{"charges": "+3/+1", "above_valence_band_eV": null, "below_conduction_band_eV": null}, {"charges": "+1/0", "above_valence_band_eV": null, "below_conduction_band_eV": null}, {"charges": "0/-1", "above_valence_band_eV": 1.76, "below_conduction_band_eV": 2.8, "kind": "hole localised at the defect"}], "formation_energy_with_fermi_level_at_valence_band_top_eV": {"+3": null, "+2": null, "+1": null, "0": 3.15, "-1": 4.91}, "formation_energy_with_fermi_level_in_mid_gap_eV": 2.63, "growth_for_these_energies": {"favours_the_defect": "most", "chemical_potentials_from_elements_at_0_K_eV": {"C": 0.0, "N": -1.31}, "in_equilibrium_with": ["the phases into which the crystal would decompose, in its place", "elemental C", "elemental Ga", "solid GaN from the Materials Project"]}, "unpaired_electrons": {"+3": null, "+1": null, "0": 1, "-1": 0}}, "ground_state": {"method": "r²SCAN", "program": "our DFT code", "energy_above_hull_meV_per_atom": 18, "magnetic_order": "none"}, "notes_on_the_results": {"notes": ["Charges from +3 to −1 were calculated, in a supercell of 96 atoms whose images lie 10.8 Å apart. There, at one mean-value k-point, away from Γ, VASP relaxed 18 defect structures with PBEsol, and then, with r²SCAN, the best at each charge that the defect held. A relaxation stops, often at its first step in the second functional, once it is predicted to gain under 4 meV more in the first or 8 meV in the second, and that gain is counted. One that runs out of steps may have up to 50 meV left. The size correction (after Kumagai and Oba) uses a static permittivity of 8.5 to 8.6 by axis. Of three sites it is on the one that is lowest at a charge of −1, by 0.25 and 0.26 eV in PBEsol. Its other charges were started only there, and on another site its levels may differ.", "Aligned by the mean electrostatic potential, HSE06's valence-band top lies 0.64 eV below r²SCAN's, and its conduction-band bottom 0.06 eV above r²SCAN's, whose gap is 3.87 eV with the supercell's settings. Unless it is said below, a deep level stays put while those edges move, so its depth changes by that edge's shift.", "The level (+1/0) isn't settled, since if the localised hole comes out too deep, it comes out too near the valence band. At the level (0/−1) the hole is localised on a single C (one with 2 Al and 2 Ga neighbours). Its energy is taken from the orbital that it empties, in the distorted cell with that orbital filled, since r²SCAN would spread it out, and moves with the valence-band top from r²SCAN to HSE06. In our tests holes that spread this far over their neighbours came out 0.2 to 0.3 eV too deep in a cell of the usual size.", "At a charge of −1, it has 2 Al at 1.90 Å and 2 Ga at 1.92 Å, where N had 2 Al at 1.88 Å and 2 Ga at 1.95 Å. At a charge of +1, with two unpaired electrons and 41% of the atoms' spin on one C, it has 2 Al at 1.96 to 2.06 Å and 2 Ga at 2.03 Å, where N had 2 Al at 1.88 Å and 2 Ga at 1.95 Å. At a charge of +3, with two unpaired electrons and 47% of the atoms' spin on one C, it has 1 N at 1.40 Å, 1 Al at 2.00 Å and 1 Ga at 2.14 Å, where N had 2 Al at 1.88 Å and 2 Ga at 1.95 Å (of which 1 Ga is now 3.21 Å away and 1 Al is now 2.11 Å away), and lies 1.0 Å off the site, and one N atom has moved 0.8 Å towards the defect's site. At a charge of 0 the defect has the localised hole. 45% of its orbital is on one C, with 8% on one Al and 13% in all on two N nearby. The C's 2 bonds to Al, of 1.90 Å, lengthen by 0.09 Å, and its 2 bonds to Ga, of 1.92 Å, lengthen by 0.02 Å.", "These energies put the crystal 18 meV per atom above its competing phases of other formulas, which is within the functional's error, so it is taken as level with them, which narrows the chemical potentials' range or fixes them.", "Where a closed shell's last filled and first empty orbitals lay close in energy and were at least partly localised, our DFT code relaxed it in r²SCAN both without spin and as a triplet. For the charge of +3, where they lay 0.42 eV apart, the triplet was then relaxed in VASP too, and there it lies 0.46 eV lower than the closed shell, and so takes its place. No state with opposed spins and no net moment was sought.", "The following capture's numbers are only for information, and aren't settled, since the carrier is loosely trapped, and in GaN such a one's emission came out 0.8 eV too low. At a charge of 0 the defect can capture an electron from the conduction-band bottom, which frees 2.80 eV. The atoms then move, by 1.2 amu^½ Å in mass-weighted distance, and give 0.61 eV to phonons, so the emission peaks at 2.19 eV. Of that relaxation, 0.19 eV is the correction for the cell's size, mostly for the ions' polarisation beyond it. The motion and its forces are only those within the cell. By the forces that set off that motion, the phonons' mean energy is 78 meV, and so the Huang–Rhys factor is 7.8. That makes the band 0.51 eV wide at half its height in the cold, and 0.54 eV at 300 K. The two states' parabolas cross 2.0 eV up, which is the classical barrier to capture without light. Any error in HSE06's gap passes into these energies.", "This method gives each carrier all of its band edge's move from r²SCAN to HSE06, or none of it, though a carrier may really take a part. Carriers that several atoms near the defect share are given none, which may leave the calculated state too low at a charge of +3, +2 and +1. So the energy at a charge of +1 turns on that, and isn't settled. That leaves the list of stable charges and the levels (+3/+1) and (+1/0) unsettled.", "The size correction reaches 1.8 eV, so the energy at a charge of +3 is less sure. Each charge's spin was chosen at a k-point that splits degenerate levels, and in PBEsol unless another came close there or a triplet was run as above, so a higher one may be the true one. Only the nearest neighbours are listed, so longer bonds may be left out. HSE06 often makes so wide a gap too narrow, by a few tenths of an eV or, in the widest, by over 2 eV, so levels may lie further from one edge or both than is given, and one just inside the true gap may be missed. The edges' error also passes into the formation energies of charged states, and of those with a shallow or localised carrier.", "With two or more holes, this defect may have a lower structure than the search found, since the atoms around it can then bond or move in more ways than were tried. So the values that this is likeliest to change aren't given, and the others are for the structures that were found.", "The remaining notes are on the crystal's structure and ground state.", "Another structure of this formula, one from the Materials Project in space group Cm, lies 12 meV per atom below the crystal."]}, "run_times": {"this_property": ["Our DFT code, r²SCAN single point (12 atoms, 80 k-points): 8 s on 4 vCPUs (AMD EPYC).", "Our DFT code, HSE06 single point with band energies (12 atoms, 36 k-points, bands at 1 k-point): 21 s on 16 vCPUs (AMD EPYC).", "Our DFT code, r²SCAN single point with band energies (12 atoms, 135 k-points, bands at 4 k-points): 12 s on 4 vCPUs (AMD EPYC).", "Our DFT code, r²SCAN DFPT Γ-point phonons, permittivity and Born charges with their ground state (12 atoms, 80 k-points, further k-points of its own for the field's response): 26 s on 16 vCPUs (AMD EPYC).", "pydefect, finite-size charge corrections, 28 runs: 2 to 4 s each on 4 vCPUs, summing to 75 s.", "Our DFT code, r²SCAN relaxation of a supercell's atoms, to compare its spins, 2 runs (96 atoms, 1 k-point): 29 s (2 steps) and 7.5 min (spin-polarised, 4 steps) on 4 vCPUs (Intel Xeon).", "Its runs, timed or not, include those on the perfect crystal, and any on an element, but not those behind its hull of competing phases."]}}